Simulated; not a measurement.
{"formula": "In2SnSe4", "space_group": "C2/m", "property": "orbital make-up of the electronic states", "method": {"name": "r²SCAN+rVV10, with Löwdin's projections of the states", "program": "our DFT code", "known_error": "In our tests on 61 crystals, our DFT code and VASP agreed within 0.05 eV on a centre and 1 point on a share nine times in ten, but another choice of orbitals often changes a share by 10 to 60% of itself, and typically moves a centre by 0.1 eV, or by 0.3 for an early metal's d and 0.7 for a metal's p."}, "notes": ["Our DFT code projects the states on free atoms' orbitals, made orthogonal by Löwdin's method, and our own script averages over energy, so counts and shares are approximate.", "A shell's centre is the mean energy of the middle 80% of its filled states, over all its element's atoms, and its marks are the means around their 10% and 90% points. Its count includes its share of the bonds, so a formally empty shell has one too.", "Energies are from the Fermi level, and states are counted down to −17 eV. A shell may have gaps between its marks, so its centre is a mean and needn't be a level. Weight in a distant band can pull a mark far out, and the centre too.", "Densities of states are of both spins, and are converged to about 5%, except beside narrow peaks and in dips. Those at the Fermi level are averaged over about 0.1 eV, so beside a steep edge they take in its tail.", "The rest of the states lies in shells that aren't named, such as most elements' outer s, or in no orbital, as between the atoms.", "These states are calculated without spin–orbit coupling, which would split In 5p, Se 4p and Sn 5p."], "caution": "The crystal's structure or ground state is in some doubt; see the notes after the results.", "structure": {"cell": {"a": 14.916, "b": 4.05, "c": 6.808, "beta": 113.47}, "sites": [["In", "4i", 0.2659, 0, 0.2827], ["Sn", "2a", 0, 0, 0], ["Se", "4i", 0.1302, 0, 0.4623], ["Se", "4i", 0.3563, 0, 0.0085]], "relaxed_in": "r²SCAN+rVV10", "starting_structure": "a calculated one from the Alexandria database"}, "values": {"filled_shells": {"In 5s": {"electrons_per_atom": 1.0, "centre_eV": -6.5, "lower_mark_eV": -12.2, "upper_mark_eV": -3.9}, "In 5p": {"electrons_per_atom": 1.6, "centre_eV": null, "lower_mark_eV": null, "upper_mark_eV": -2.3}, "Sn 5s": {"electrons_per_atom": 1.9, "centre_eV": -6.06, "lower_mark_eV": -8.9, "upper_mark_eV": -0.8}, "Sn 5p": {"electrons_per_atom": 1.7, "centre_eV": null, "lower_mark_eV": null, "upper_mark_eV": -2.1}, "Se 4p": {"electrons_per_atom": 4.5, "centre_eV": -3.12, "lower_mark_eV": -6.2, "upper_mark_eV": -1.4}}, "states_at_the_fermi_level_per_eV_per_atom": 0.038, "mean_states_per_eV_per_atom_in_ranges_from_the_fermi_level": {"−1.5 to 0 eV": 0.24, "−0.3 to 0 eV": 0.052, "0 to 0.3 eV": 0.062, "0 to 1.5 eV": 0.23}, "shares_at_the_fermi_level_percent": {"Se 4p": 42, "In 5s": 26, "Sn 5p": 16, "Sn 5s": 8, "In 5p": 2, "the rest": 6}, "states_at_the_fermi_level_per_eV_per_atom_of_its_element": {"In 5s": 0.034, "In 5p": 0.003, "Sn 5s": 0.02, "Sn 5p": 0.043, "Se 4p": 0.028}}, "ground_state": {"method": "r²SCAN+rVV10", "program": "our DFT code", "energy_above_hull_meV_per_atom": 38, "magnetic_order": "none"}, "notes_on_the_results": {"notes": ["Part of In 5p lies far down, among the s bands, which pull its lower mark down to −13.7 eV, and can pull its centre too, which comes out at −6.45 eV, so neither is given as a value.", "Part of Sn 5p lies far down, among the s bands, which pull its lower mark down to −12.7 eV, and can pull its centre too, which comes out at −4.69 eV, so neither is given as a value.", "Within 1.5 eV of the Fermi level the density of states, per eV and atom and averaged over about 0.1 eV, is highest (0.65) at the lower end of that range. Within 1.5 eV of the Fermi level it is lowest (0.026) at −0.05 eV.", "The remaining notes are on the crystal's structure and ground state.", "The ground state's bands, in r²SCAN+rVV10, touch or overlap only slightly, and that functional can close a real gap."]}, "run_times": {"this_property": ["Our DFT code, r²SCAN+rVV10 single point with density of states (7 atoms, 486 k-points, 3,179-point k-mesh for the density of states): 51 s on 16 vCPUs (AMD EPYC)."]}}